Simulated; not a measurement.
{"material": "K(110) on Ti-ended Ti₂GaC(0001) (211 MAX structure)", "family": "metal films on conducting carbides and nitrides", "design": {"metal": "K(110)", "substrate": "Ti2GaC(0001):Ti"}, "interface": "K(110) on Ti-ended Ti₂GaC(0001) (211 MAX structure)", "metal_structure": "bcc", "model": "A clean film on a clean face, at 0 K. It is strained to a common cell with at least six of its atoms to a layer, and never to a smaller one or a multiple of that, even where the two lattices match, so it usually meets the face at many different sites. The work of adhesion is the work to part them, or twice the metal's surface energy if that is less. The contact angle follows from it by the Young–Dupré equation.", "method": "r²SCAN+rVV10 with PAW at 450 eV, in the DFT code. The learned potential PET-MAD searched for the face's reconstruction and the film's placing, and DFT relaxed the lowest that it found, with the ceramic's lower half held and the film's outer layers rigid. There is no dipole correction. Each material's crystal and surface energy, and an insulator's band edges, were calculated once beforehand, and aren't among this design's timed runs.", "check_against_measurements": {"summary": "The work of adhesion was compared with published wetting, mostly read at second hand (Samsonov 1980, Xiao 1996, Nicholas 1998, Frage 2002, and others). Nearly all is of liquid drops, whose works were divided by 0.78, the median ratio of the liquids' measured tensions to the calculated surface energies. Only six pairs on these crystals were scored, too few for a verdict. Changes between Ag, Cu, Co and Ni on TiN were 0.89 J/m² off, against 1.68 for predicting none. The one change of substrate was 2.7 J/m² off, against a single doubtful angle for Co on ZrN, so the least change is supported only for a change of metal. On TiN and TiC, Ag, Cu, Co and Sn came out 0.5 to 1.2 J/m² too high. Pairs that reacted in the laboratory or were disputed were left out, though some are allowed here, such as Co on TiC. The angle was not scored, and the height is unchecked. Those six are all on the rock salt structure. Two that were found later, Cu on Mo₂C and Ag on Ti₂SnC, were missed by 0.1 and 0.2 J/m². The second was calculated to wet fully, so its value is just twice silver's surface energy. The other structures are unchecked, as are films of Sb, Bi and compounds.", "properties": {"work of adhesion": {"bar": "missed, with an error in a change of 1.30 J/m² where at most 0.45 was allowed, on 4 independent changes where 8 were needed", "least_change_taken_as_resolved": "1.5 J/m²"}}}, "warnings": ["This face's ending names its highest atoms, or an ionic crystal's highest cation, which needn't make up its whole outer plane."], "work_of_adhesion_J_per_m2": 0.26, "work_to_part_J_per_m2": 1.06, "work_to_part_before_sides_relax_J_per_m2": 1.07, "work_to_part_by_PET_MAD_J_per_m2": 0.72, "given_back_as_sides_relax_J_per_m2": {"film": 0.01, "ceramic": 0.0}, "contact_angle_degrees": 0, "metal_surface_energy_J_per_m2": 0.13, "ceramic_surface_energy_mean_of_both_faces_J_per_m2": 2.48, "first_layer_above_highest_ceramic_atom_angstrom": 3.34, "first_layer_to_nearest_ceramic_atom": {"K–Ti": {"least_angstrom": 3.45, "mean_angstrom": 3.55, "film_atoms": 6, "film_atoms_near_the_least": 6, "near_means_within_angstrom": 0.35}, "K–C": {"least_angstrom": 4.51, "mean_angstrom": 4.6, "film_atoms": 6, "film_atoms_near_the_least": 6, "near_means_within_angstrom": 0.35}, "K–Ga": {"least_angstrom": 7.85, "mean_angstrom": 7.9, "film_atoms": 6, "film_atoms_near_the_least": 6, "near_means_within_angstrom": 0.35}}, "in_the_top_angstrom_of_a_cell_of_the_bare_face": "1 Ti", "area_angstrom2": 121.7, "film_principal_strains": [0.0207, 0.0001], "angle_as_laid_between_film_shortest_in_plane_bond_and_face_shortest_repeat_degrees": 0.0, "k_mesh": [3, 2, 1], "crystals": ["Ti₂GaC is indexed in P63/mmc, with a = 3.061 Å, c = 13.313 Å, as DFT relaxed it. It started from the Materials Project's entry mp-12537, which PET-MAD relaxed first."], "structure_relaxed_by_PET_MAD": {"cell_angstrom": [[-4.592, 7.953, 0.0], [-9.184, -10.604, 0.0], [0.0, 0.0, 36.894]], "elements": ["Ti", "Ti", "Ti", "Ti", "Ti", "Ti", "Ti", "Ti", "Ti", "Ti", "Ti", "Ti", "Ti", "Ti", "Ti", "C", "C", "C", "C", "C", "C", "C", "C", "C", "C", "C", "C", "C", "C", "C", "Ti", "Ti", "Ti", "Ti", "Ti", "Ti", "Ti", "Ti", "Ti", "Ti", "Ti", "Ti", "Ti", "Ti", "Ti", "Ga", "Ga", "Ga", "Ga", "Ga", "Ga", "Ga", "Ga", "Ga", "Ga", "Ga", "Ga", "Ga", "Ga", "Ga", "Ti", "Ti", "Ti", "Ti", "Ti", "Ti", "Ti", "Ti", "Ti", "Ti", "Ti", "Ti", "Ti", "Ti", "Ti", "C", "C", "C", "C", "C", "C", "C", "C", "C", "C", "C", "C", "C", "C", "C", "Ti", "Ti", "Ti", "Ti", "Ti", "Ti", "Ti", "Ti", "Ti", "Ti", "Ti", "Ti", "Ti", "Ti", "Ti", "Ga", "Ga", "Ga", "Ga", "Ga", "Ga", "Ga", "Ga", "Ga", "Ga", "Ga", "Ga", "Ga", "Ga", "Ga", "K", "K", "K", "K", "K", "K", "K", "K", "K", "K", "K", "K", "K", "K", "K", "K", "K", "K", "K", "K", "K", "K", "K", "K"], "positions_angstrom": [[-9.192, -3.543, 16.629], [-7.662, -0.884, 16.606], [-6.13, 1.771, 16.624], [-4.591, 4.406, 16.583], [-7.647, -6.181, 16.615], [-6.121, -3.549, 16.568], [-4.605, -0.895, 16.61], [-3.06, 1.772, 16.576], [-10.727, -6.192, 16.563], [-10.716, -0.88, 16.611], [-9.194, 1.769, 16.544], [-3.078, -3.546, 16.608], [-1.539, -0.889, 16.628], [-9.193, -8.832, 16.624], [-12.251, -3.559, 16.597], [-10.718, -2.657, 15.442], [-9.189, -0.014, 15.416], [-7.65, 2.651, 15.414], [-6.133, 5.3, 15.438], [-9.183, -5.301, 15.43], [-7.668, -2.654, 15.432], [-6.13, -0.002, 15.435], [-4.602, 2.643, 15.418], [-3.071, 5.294, 15.402], [-7.658, -7.957, 15.438], [-6.136, -5.308, 15.394], [-4.594, -2.655, 15.415], [-3.066, -0.011, 15.436], [-1.53, 2.643, 15.41], [-0.011, -0.005, 15.447], [-10.716, -4.417, 14.298], [-9.194, -1.778, 14.307], [-7.652, 0.877, 14.298], [-6.127, 3.535, 14.302], [-9.179, -7.073, 14.305], [-7.667, -4.417, 14.298], [-6.133, -1.768, 14.302], [-4.6, 0.873, 14.308], [-3.068, 3.524, 14.278], [-12.253, -1.775, 14.32], [-6.134, -7.083, 14.291], [-4.593, -4.42, 14.279], [-3.064, -1.77, 14.309], [-1.533, 0.872, 14.306], [-4.606, 6.186, 14.303], [-9.19, -3.531, 12.12], [-7.66, -0.888, 12.121], [-6.12, 1.768, 12.123], [-4.606, 4.426, 12.116], [-7.661, -6.183, 12.118], [-6.136, -3.527, 12.115], [-4.594, -0.884, 12.123], [-3.067, 1.75, 12.118], [-10.705, -6.181, 12.117], [-10.725, -0.897, 12.122], [-9.185, 1.757, 12.114], [-3.053, -3.524, 12.117], [-1.536, -0.884, 12.122], [-9.18, -8.84, 12.126], [-12.251, -3.529, 12.123], [-10.714, -4.418, 9.931], [-9.184, -1.767, 9.931], [-7.653, 0.884, 9.931], [-6.122, 3.535, 9.931], [-9.184, -7.07, 9.931], [-7.653, -4.418, 9.931], [-6.122, -1.767, 9.931], [-4.592, 0.884, 9.931], [-3.061, 3.535, 9.931], [-12.245, -1.767, 9.931], [-6.122, -7.07, 9.931], [-4.592, -4.418, 9.931], [-3.061, -1.767, 9.931], [-1.531, 0.884, 9.931], [-4.592, 6.186, 9.931], [-10.714, -2.651, 8.8], [-9.183, 0.0, 8.8], [-7.653, 2.651, 8.8], [-6.122, 5.302, 8.8], [-9.183, -5.302, 8.8], [-7.653, -2.651, 8.8], [-6.122, 0.0, 8.8], [-4.592, 2.651, 8.8], [-12.245, -5.302, 8.8], [-7.653, -7.953, 8.8], [-6.122, -5.302, 8.8], [-4.592, -2.651, 8.8], [-3.061, 0.0, 8.8], [-10.714, -7.953, 8.8], [-9.183, -10.604, 8.8], [-9.183, -3.534, 7.637], [-7.652, -0.883, 7.637], [-6.122, 1.768, 7.637], [-4.591, 4.419, 7.637], [-7.652, -6.185, 7.637], [-6.122, -3.534, 7.637], [-4.591, -0.883, 7.637], [-3.061, 1.768, 7.637], [-10.714, -6.185, 7.637], [-10.714, -0.883, 7.637], [-9.183, 1.768, 7.637], [-3.061, -3.534, 7.637], [-1.53, -0.883, 7.637], [-9.183, -8.836, 7.637], [-12.244, -3.534, 7.637], [-10.715, -4.418, 5.5], [-9.184, -1.767, 5.5], [-7.654, 0.884, 5.5], [-6.123, 3.535, 5.5], [-9.184, -7.069, 5.5], [-7.654, -4.418, 5.5], [-6.123, -1.767, 5.5], [-4.593, 0.884, 5.5], [-3.062, 3.535, 5.5], [-12.246, -1.767, 5.5], [-6.123, -7.069, 5.5], [-4.593, -4.418, 5.5], [-3.062, -1.767, 5.5], [-1.532, 0.884, 5.5], [-4.593, 6.186, 5.5], [-12.096, -2.263, 19.945], [-8.936, 1.116, 19.921], [-15.11, -5.881, 19.964], [-14.285, 1.699, 19.958], [-11.286, 5.205, 19.941], [-17.347, -1.884, 19.949], [-14.776, -2.115, 23.894], [-11.718, 1.423, 23.887], [-8.632, 4.909, 23.864], [-12.473, -6.1, 23.862], [-9.418, -2.557, 23.879], [-6.336, 0.955, 23.895], [-12.122, -2.497, 27.645], [-9.061, 1.038, 27.645], [-15.183, -6.031, 27.645], [-14.418, 1.48, 27.645], [-11.356, 5.015, 27.645], [-17.479, -2.055, 27.645], [-14.8, -2.276, 31.394], [-11.739, 1.259, 31.394], [-8.678, 4.794, 31.394], [-12.504, -6.252, 31.394], [-9.443, -2.718, 31.394], [-6.382, 0.817, 31.394]]}, "structure_relaxed_by_DFT": {"cell_angstrom": [[-4.592, 7.953, 0.0], [-9.184, -10.604, 0.0], [0.0, 0.0, 36.894]], "elements": ["Ti", "Ti", "Ti", "Ti", "Ti", "Ti", "Ti", "Ti", "Ti", "Ti", "Ti", "Ti", "Ti", "Ti", "Ti", "C", "C", "C", "C", "C", "C", "C", "C", "C", "C", "C", "C", "C", "C", "C", "Ti", "Ti", "Ti", "Ti", "Ti", "Ti", "Ti", "Ti", "Ti", "Ti", "Ti", "Ti", "Ti", "Ti", "Ti", "Ga", "Ga", "Ga", "Ga", "Ga", "Ga", "Ga", "Ga", "Ga", "Ga", "Ga", "Ga", "Ga", "Ga", "Ga", "Ti", "Ti", "Ti", "Ti", "Ti", "Ti", "Ti", "Ti", "Ti", "Ti", "Ti", "Ti", "Ti", "Ti", "Ti", "C", "C", "C", "C", "C", "C", "C", "C", "C", "C", "C", "C", "C", "C", "C", "Ti", "Ti", "Ti", "Ti", "Ti", "Ti", "Ti", "Ti", "Ti", "Ti", "Ti", "Ti", "Ti", "Ti", "Ti", "Ga", "Ga", "Ga", "Ga", "Ga", "Ga", "Ga", "Ga", "Ga", "Ga", "Ga", "Ga", "Ga", "Ga", "Ga", "K", "K", "K", "K", "K", "K", "K", "K", "K", "K", "K", "K", "K", "K", "K", "K", "K", "K", "K", "K", "K", "K", "K", "K"], "positions_angstrom": [[-9.183, -3.536, 16.606], [-7.651, -0.879, 16.59], [-6.12, 1.774, 16.611], [-4.584, 4.416, 16.577], [-7.646, -6.182, 16.595], [-6.118, -3.54, 16.569], [-4.592, -0.886, 16.593], [-3.057, 1.777, 16.573], [-10.719, -6.185, 16.567], [-10.71, -0.878, 16.592], [-9.182, 1.775, 16.558], [-3.064, -3.538, 16.588], [-1.528, -0.881, 16.6], [-9.185, -8.833, 16.597], [-12.245, -3.542, 16.578], [-10.712, -2.649, 15.476], [-9.181, 0.0, 15.465], [-7.648, 2.654, 15.464], [-6.122, 5.304, 15.473], [-9.18, -5.3, 15.472], [-7.653, -2.649, 15.472], [-6.12, 0.003, 15.479], [-4.592, 2.651, 15.465], [-3.061, 5.303, 15.457], [-7.651, -7.952, 15.477], [-6.123, -5.302, 15.456], [-4.589, -2.649, 15.467], [-3.06, 0.001, 15.473], [-1.527, 2.652, 15.46], [0.001, 0.002, 15.473], [-10.708, -4.413, 14.307], [-9.182, -1.768, 14.314], [-7.646, 0.884, 14.309], [-6.121, 3.537, 14.309], [-9.177, -7.068, 14.309], [-7.657, -4.415, 14.309], [-6.122, -1.763, 14.31], [-4.593, 0.884, 14.313], [-3.06, 3.535, 14.297], [-12.243, -1.764, 14.313], [-6.124, -7.071, 14.305], [-4.588, -4.414, 14.298], [-3.057, -1.764, 14.313], [-1.528, 0.882, 14.31], [-4.595, 6.189, 14.307], [-9.182, -3.533, 12.125], [-7.649, -0.883, 12.127], [-6.118, 1.768, 12.126], [-4.595, 4.421, 12.124], [-7.652, -6.185, 12.125], [-6.124, -3.531, 12.125], [-4.591, -0.882, 12.127], [-3.062, 1.761, 12.125], [-10.705, -6.183, 12.125], [-10.715, -0.886, 12.126], [-9.18, 1.764, 12.124], [-3.055, -3.531, 12.124], [-1.53, -0.883, 12.125], [-9.178, -8.836, 12.127], [-12.243, -3.531, 12.126], [-10.714, -4.418, 9.931], [-9.184, -1.767, 9.931], [-7.653, 0.884, 9.931], [-6.122, 3.535, 9.931], [-9.184, -7.07, 9.931], [-7.653, -4.418, 9.931], [-6.122, -1.767, 9.931], [-4.592, 0.884, 9.931], [-3.061, 3.535, 9.931], [-12.245, -1.767, 9.931], [-6.122, -7.07, 9.931], [-4.592, -4.418, 9.931], [-3.061, -1.767, 9.931], [-1.531, 0.884, 9.931], [-4.592, 6.186, 9.931], [-10.714, -2.651, 8.8], [-9.183, 0.0, 8.8], [-7.653, 2.651, 8.8], [-6.122, 5.302, 8.8], [-9.183, -5.302, 8.8], [-7.653, -2.651, 8.8], [-6.122, 0.0, 8.8], [-4.592, 2.651, 8.8], [-12.245, -5.302, 8.8], [-7.653, -7.953, 8.8], [-6.122, -5.302, 8.8], [-4.592, -2.651, 8.8], [-3.061, 0.0, 8.8], [-10.714, -7.953, 8.8], [-9.183, -10.604, 8.8], [-9.183, -3.534, 7.637], [-7.652, -0.883, 7.637], [-6.122, 1.768, 7.637], [-4.591, 4.419, 7.637], [-7.652, -6.185, 7.637], [-6.122, -3.534, 7.637], [-4.591, -0.883, 7.637], [-3.061, 1.768, 7.637], [-10.714, -6.185, 7.637], [-10.714, -0.883, 7.637], [-9.183, 1.768, 7.637], [-3.061, -3.534, 7.637], [-1.53, -0.883, 7.637], [-9.183, -8.836, 7.637], [-12.244, -3.534, 7.637], [-10.715, -4.418, 5.5], [-9.184, -1.767, 5.5], [-7.654, 0.884, 5.5], [-6.123, 3.535, 5.5], [-9.184, -7.069, 5.5], [-7.654, -4.418, 5.5], [-6.123, -1.767, 5.5], [-4.593, 0.884, 5.5], [-3.062, 3.535, 5.5], [-12.246, -1.767, 5.5], [-6.123, -7.069, 5.5], [-4.593, -4.418, 5.5], [-3.062, -1.767, 5.5], [-1.532, 0.884, 5.5], [-4.593, 6.186, 5.5], [-12.076, -2.313, 19.955], [-8.972, 1.16, 19.95], [-15.116, -5.868, 19.943], [-14.311, 1.686, 19.947], [-11.256, 5.188, 19.95], [-17.378, -1.882, 19.952], [-14.766, -2.135, 23.919], [-11.701, 1.397, 23.91], [-8.631, 4.918, 23.914], [-12.469, -6.112, 23.905], [-9.409, -2.576, 23.903], [-6.33, 0.943, 23.907], [-12.114, -2.489, 27.672], [-9.053, 1.045, 27.672], [-15.175, -6.024, 27.672], [-14.41, 1.487, 27.672], [-11.349, 5.022, 27.672], [-17.471, -2.047, 27.672], [-14.793, -2.268, 31.421], [-11.731, 1.266, 31.421], [-8.67, 4.801, 31.421], [-12.497, -6.245, 31.421], [-9.436, -2.71, 31.421], [-6.374, 0.824, 31.421]]}, "work_of_adhesion_is_capped": "The calculated work to part is larger than the metal's own work of cohesion, so the work of adhesion is the latter. The work to part is the interface's, and a margin of under about 0.1 J/m² doesn't settle which would break first.", "run_times": ["search of a film's placings with PET-MAD (144 atoms): 74 s on 16 vCPUs (AMD EPYC).", "r²SCAN+rVV10 relaxation of a slab, 5 runs (24 to 144 atoms): 34 to 555 s each on 16 vCPUs (AMD EPYC)."]}